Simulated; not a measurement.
{"formula": "NbP2", "space_group": "C2/m", "property": "electron–phonon coupling and superconductivity", "method": {"name": "An attempt at harmonic phonons and their coupling to the electrons by linear response in r²SCAN, without spin–orbit coupling, and then at the isotropic Eliashberg equations, with an assumed μ* of 0.13, the conventional value (arXiv:cond-mat/9604124), which we take at the phonons' root mean square energy", "program": "dft"}, "notes": ["The DFT code relaxed the crystal again in r²SCAN, where its volume is the same. Linear response gave its harmonic phonons and their coupling to the electrons, on a mesh that stands for a supercell 12 Å wide. The electrons' smearing of 0.4 eV, with which the phonons were calculated, can hide a weak charge-density wave. For the sums over the Fermi surface, the phonons and their coupling were interpolated onto a much denser mesh.", "With an eighth of the points on the mesh for the Fermi surface, λ comes out within 1%. The full mesh's density of states is within 3% of the converged one. The phonons' own mesh wasn't refined. At q = (0, 0, 0.5), q = (0.5, 0.5, 0) and q = (1, 0, −0.5) in the reciprocal axes of the cell that is given, where a distortion would double the primitive cell, the phonons are merely interpolated, so an instability there could be missed."], "caution": "Some of these results are doubtful; see the notes after them.", "structure": {"cell": {"a": 8.874, "b": 3.294, "c": 7.558, "beta": 119.06}, "sites": [["Nb", "4i", 0.1598, 0, 0.2008], ["P", "4i", 0.1332, 0, 0.5265], ["P", "4i", 0.4032, 0, 0.0988]], "relaxed_in": "r²SCAN", "starting_structure": "a calculated one from the Materials Project"}, "values": {"electron_phonon_coupling_lambda": null, "superconducting_temperature_K": null}, "ground_state": {"method": "r²SCAN", "program": "dft", "energy_above_hull_meV_per_atom": 0, "magnetic_order": "none"}, "notes_on_the_results": {"notes": ["No value is given. It is a semimetal or a poor metal, with a plasma energy of 1.1 eV in r²SCAN, whose few carriers depend too much on the functional and the mesh.", "The run's numbers follow all the same. They may be far off.", "Coupling: λ = 0.05, with 0.04 states per eV per atom at r²SCAN's Fermi level. The phonons that couple have a logarithmic mean of 28.0 meV and a root mean square of 34.1 meV, so λ⟨ω²⟩ = 63 meV². That product goes inversely as the mass of the atoms that move, so it weighs light atoms most, and compares the strength of scattering only between crystals of like masses. The highest phonon is 57.3 meV.", "Phonons under 32.9 meV give half of λ. By wavevector, the 7% of the zone that couples most strongly gives half. The three lowest of the 18 branches give 21%. By the atoms that move, Nb gives 0.02 and P gives 0.03.", "Transition: the isotropic Eliashberg equations give none down to 0.1 K with an assumed repulsion of μ* = 0.13, or even 0.10.", "The coupling makes the electrons 1 + λ = 1.05 times as heavy, and with that their heat capacity over the temperature is γ = 0.26 mJ/(mol K²) per formula unit. The bands alone give a plasma energy of E = 1.1 eV and a Fermi speed of v = 0.44 × 10⁶ m/s, in the mean over directions. With no isotropic transition, no gap, penetration depth or coherence length is given."], "on_the_method": {"known_error": "In our tests on 39 superconductors it gave 0.3 to 5.5 times the measured transition temperature, and typically 1.3 times, on 20 its λ was typically 1.5 times the value inferred from experiment, and a few metals that hardly superconduct, or don't, got transitions of up to 12 K. Those runs had passed the checks that this one failed."}}, "run_times": {"this_property": ["r²SCAN single point, 3 runs (6 atoms): from 5 s (108 k-points) to 22 s (960 k-points) on 4 vCPUs (Intel Xeon), summing to 39 s.", "r²SCAN relaxation (6 atoms, 200 k-points, 2 steps): 9 s on 4 vCPUs (Intel Xeon).", "r²SCAN DFPT electron–phonon coupling with its ground state, Boltzmann resistivity and Eliashberg equations (6 atoms, 648 k-points, 24-point q-mesh, 12,288-point fine k- and q-mesh): 6.4 h on 60 vCPUs (Intel Xeon).", "Together these used 385 vCPU-hours."]}}